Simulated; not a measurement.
{"formula": "GaAlS3", "space_group": "Cmc2_1", "property": "lattice thermal conductivity", "of": {"temperature_K": 300}, "method": {"name": "the phonons' Boltzmann equation with three-phonon, four-phonon and isotope scattering, and wave-like tunnelling between branches, on forces from r²SCAN+rVV10", "program": "The DFT code, phono3py 4.13 and FourPhonon 1.3, with our own scripts for the force constants", "known_error": "In our test of r²SCAN+rVV10 near 300 K on 14 crystals of layers or chains, and none of molecules, it was typically a factor of 1.4 from the measured value, and mostly too high."}, "notes": ["The crystal is taken as perfectly ordered, and any mixing of its elements on one kind of site, as in a solid solution, would usually lower the conductivity, and greatly if their masses differ widely.", "The conductivity is a mean over directions, for the perfect lattice as it is at 0 K, whether or not that survives to this temperature.", "The force constants were fitted to the forces in 142 randomly displaced supercells, with Born charges found by perturbation theory with r²SCAN.", "Across weak bonds the value is the least sure: in three layered crystals, other random supercells moved it by 11 to 24%, and the ratio of the best direction to the worst by up to 37%.", "The strongest bonds set the cubic forces' share, which says little of a loosely held atom.", "The carriers' medians are weighted by the heat that each mode carries, and that of the free path needn't be the product of the other two. These medians follow whichever modes still carry the heat, so more scattering can raise them.", "The carriers' speed along a direction is only its part that way, and the figures that name no direction are of the mean.", "Branches are counted from the lowest at each wavevector.", "The phonons' mesh has 918 wavevectors, and a listed mode's share of the heat is that of all its equivalent wavevectors together. The modes nearest Γ also stand for the longer waves that the mesh misses, so their shares, and those of the lowest frequencies, depend on the mesh.", "Tunnelling between branches is in the conductivity, and is left out of the shares of the heat and of the medians.", "An element's sites are numbered in the order in which the structure lists them.", "Wavevectors q are in the reciprocal axes of the conventional cell. After ≡ comes the shortest equivalent one.", "The remaining notes are on the crystal's structure and ground state.", "The gap in r²SCAN+rVV10 is typically 20 to 30% too narrow, by our tests."], "caution": "The crystal's structure or ground state is in some doubt; see the notes after the results.", "values": {"conductivity_W_per_m_K": 8.6, "conductivity_by_axis_W_per_m_K": {"a": 12, "b": 1.7, "c": 12}, "isotopically_pure_conductivity_W_per_m_K": 8.7, "conductivity_in_100_nm_grains_W_per_m_K": 5.1, "conductivity_by_axis_within_one_100_nm_grain_W_per_m_K": {"a": 8.0, "b": 0.64, "c": 6.6}, "frequency_below_which_heat_is_carried_in_100_nm_grains_cm-1": {"50%": 90, "90%": 181}, "percent_of_heat_by_the_lowest_three_branches_in_100_nm_grains": 55, "lattice_thermal_diffusivity_mm2_per_s": 4.7, "isochoric_heat_capacity_MJ_per_m3_K": 1.84, "heat_carriers": {"median_free_path_nm": 64, "median_speed_km_per_s": 3.1, "median_lifetime_ps": 15, "percent_of_heat_capacity_that_carries_half_the_heat": 1.0}, "heat_carriers_along_the_best_direction": {"median_speed_km_per_s": 3.0, "median_lifetime_ps": 16, "percent_of_heat_capacity_that_carries_half_the_heat": 0.4}, "heat_carriers_along_the_worst_direction": {"median_speed_km_per_s": 1.9, "median_lifetime_ps": 68, "percent_of_heat_capacity_that_carries_half_the_heat": 0.05}, "frequency_below_which_heat_is_carried_cm-1": {"50%": 58, "90%": 137}, "percent_of_heat_by_frequency_cm-1": {"0 to 50": 42, "50 to 75": 17, "75 to 100": 16, "100 to 125": 12, "125 to 150": 6, "150 to 175": 2, "175 to 200": 1, "200 to 225": 1, "over 225": 4}, "percent_of_heat_by_branch": {"1": 20, "2": 20, "3": 28, "4": 5, "5": 11, "6": 5, "7 to 30": 10}, "modes_that_carry_the_most_heat": [{"branch": 3, "at": "q = (0, 1/3, 1/9)", "equivalent_wavevectors": 4, "frequency_cm-1": 47, "speed_km_per_s": 7.0, "lifetime_ps": 44, "percent_of_heat": 4.0}, {"branch": 3, "at": "q = (0, 0, 1/9)", "equivalent_wavevectors": 2, "frequency_cm-1": 47, "speed_km_per_s": 7.2, "lifetime_ps": 47, "percent_of_heat": 2.7}, {"branch": 3, "at": "q = (1/17, 1/3, 0)", "equivalent_wavevectors": 4, "frequency_cm-1": 39, "speed_km_per_s": 5.8, "lifetime_ps": 39, "percent_of_heat": 2.2}, {"branch": 3, "at": "q = (0, 2/3, 1/9)", "equivalent_wavevectors": 4, "frequency_cm-1": 48, "speed_km_per_s": 6.4, "lifetime_ps": 38, "percent_of_heat": 2.1}, {"branch": 2, "at": "q = (1/17, 1/3, 1/9)", "equivalent_wavevectors": 8, "frequency_cm-1": 37, "speed_km_per_s": 3.9, "lifetime_ps": 42, "percent_of_heat": 2.0}, {"branch": 3, "at": "q = (1/17, 1/3, 1/9)", "equivalent_wavevectors": 8, "frequency_cm-1": 56, "speed_km_per_s": 6.0, "lifetime_ps": 17, "percent_of_heat": 1.9}, {"branch": 3, "at": "q = (1/17, 0, 0)", "equivalent_wavevectors": 2, "frequency_cm-1": 36, "speed_km_per_s": 6.3, "lifetime_ps": 48, "percent_of_heat": 1.8}, {"branch": 3, "at": "q = (1/17, 0, 1/9)", "equivalent_wavevectors": 4, "frequency_cm-1": 55, "speed_km_per_s": 6.2, "lifetime_ps": 18, "percent_of_heat": 1.2}], "heat_capacity_weighted_anharmonic_linewidth_percent_of_frequency": 1.7, "cubic_forces_at_classical_thermal_displacements_percent_of_harmonic": 15, "four_phonon_percent_of_heat_carrying_phonons_scattering": 4, "tunnelling_percent_of_conductivity": 2}, "structure": {"cell": {"a": 3.599, "b": 18.502, "c": 5.874}, "sites": [["Ga", "4a", 0, 0.1181, 0], ["Al", "4a", 0, 0.3294, 0.0599], ["S", "4a", 0, 0.1112, 0.3766], ["S", "4a", 0, 0.2263, 0.7971], ["S", "4a", 0, 0.4322, 0.3275]], "relaxed_in": "r²SCAN+rVV10", "starting_structure": "a calculated one from the Alexandria database"}, "ground_state": {"method": "r²SCAN+rVV10", "program": "dft", "energy_above_hull_meV_per_atom": 5, "magnetic_order": "none"}, "notes_on_the_results": {"notes": ["The conductivity would be 5% higher without four-phonon scattering, and 2% lower in the relaxation-time approximation.", "Our own correction for the longest sound waves, which phono3py's mesh samples poorly, gives 11% of the conductivity.", "The grains' walls are taken to scatter every phonon. The conductivity in grains includes 0.17 W/(m K) of tunnelling, which was calculated again with the walls' scattering added to the modes' widths. The values by axis within one grain include tunnelling.", "By the fitted force constants, the lowest optical mode at Γ is 69 cm⁻¹, moving the atoms mostly along a, with 56% of its kinetic energy on Ga and 35% on S (21% on S3 and 12% on S1); and the lowest mode of the waves that double the cell, at the zone-boundary point q = (1, 0, 0) ≡ (0, 1, 0), is 18 cm⁻¹, moving the atoms mostly along c, with 49% of its kinetic energy on S (17% on S2 and 17% on S1), 36% on Ga and 15% on Al. Under 40 cm⁻¹ the fit can be off by tens of cm⁻¹, and can hide a weak instability. A mode can be low because its atoms are heavy, so these shares needn't show which atom is held most loosely.", "A separate calculation of its harmonic spectrum, by frozen waves, found no imaginary mode at its own wavevectors.", "The remaining notes are on the crystal's structure and ground state.", "The crystal lies 5 meV per atom above another structure of this formula, one built by analogy with a form of GaCrSe₃, in space group Pnma."]}, "run_times": {"this_property": ["Drawing of randomly displaced supercells: 2 s on 4 vCPUs (AMD EPYC).", "r²SCAN+rVV10 single point, 142 runs: from 4 s (30 atoms, 12 k-points) to 21 s (40 atoms, 12 k-points) on 16 vCPUs (AMD EPYC), summing to 20 min.", "r²SCAN+rVV10 single point, 4 runs (30 atoms, 10 k-points): 12 to 15 s each on 4 vCPUs (AMD EPYC), summing to 53 s.", "r²SCAN DFPT permittivity and Born charges with their ground state (10 atoms, 60 k-points, further k-points of its own for the field's response): 15 s on 16 vCPUs (AMD EPYC).", "phono3py and FourPhonon, phonon Boltzmann transport with three-phonon scattering and randomly sampled four-phonon processes, after a fit of force constants to given forces (10 atoms, 918 three-phonon q-points): 5.5 min on 16 vCPUs (AMD EPYC).", "Together these used 7.0 vCPU-hours."]}}